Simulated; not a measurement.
{"formula": "Y2O3", "space_group": "Ia-3", "property": "relaxed structure and ground state", "method": {"name": "BLYP", "program": "dft", "in_general": "The crystal is relaxed with density functional theory in a plane-wave PAW code, using BLYP, a GGA functional, with spin. DFT starts from a learned potential's guess (PET-MAD or PET-OMat) where that lies near the starting structure, and from the starting structure too where the guess goes far. A few collinear magnetic orders are tried wherever a moment survives, and the relaxation keeps the starting symmetry unless such an order lowers it. All this is at 0 K, for perfectly ordered crystals, without zero-point energy, spin–orbit coupling, a Hubbard U or long-range dispersion forces."}, "values": {"volume_Å3_per_atom": 15.56, "density_g_per_cm3": 4.82, "formation_energy_eV_per_atom": -3.767, "band_gap_eV": 4.17, "least_direct_gap_eV": 4.19, "magnetic_order": "none"}, "structure": {"cell": {"a": 10.756}, "sites": [["Y", "8a", 0, 0, 0], ["Y", "24d", 0.2823, 0, 0.25], ["O", "48e", 0.0982, 0.1408, 0.63]], "relaxed_in": "BLYP", "starting_structure": "a measured one from the Crystallography Open Database", "before_relaxation": {"space_group": "Ia-3", "cell": {"a": 10.604}, "sites": [["Y", "8a", 0, 0, 0], ["Y", "24d", 0.2824, 0, 0.25], ["O", "48e", 0.0985, 0.1405, 0.6306]]}}, "measured": ["Measured at 295 K: a = 10.604 Å (Ferreira et al., Journal of Synchrotron Radiation, 2005; COD 1513300). The relaxed volume is 4.4% larger. In the measured cell, the relaxed fractional coordinates put every atom within 0.01 Å of its measured place."], "notes_on_the_results": {"notes": ["Relaxed Y₂O₃: space group Ia-3, 40 atoms in the primitive cell, 15.56 Å³ per atom, 4.82 g/cm³", "Neighbours: Y1 has 6 O at 2.32 Å [YO₆ octahedron, angles 80 to 100°]. Y2 has 6 O (2 at 2.28, 2 at 2.30 and 2 at 2.37 Å). O has 4 Y at 2.28 to 2.37 Å. The shortest Y–Y distance is 3.57 Å.", "Formation energy: −3.767 eV per atom, from hcp Y (space group P6_3/mmc) and O₂ molecules.", "Magnetism: no moments survive from a start with parallel spins.", "Band gap (BLYP): 4.17 eV, indirect, from a point near k = (0.5, 0, 0) to Γ. At their nearest, the two edges' k-points lie 0.29 Å⁻¹ apart. The least direct gap is 4.19 eV, at Γ. Here k is in the reciprocal axes of the conventional cell."]}, "run_times": {"this_calculation": ["The learned potential PET-MAD, first guess at the structure, which DFT may not use (40 atoms): 13 s on 4 vCPUs (AMD EPYC).", "BLYP single point, 2 runs (40 atoms): 14 s (4×4×4 k-mesh) and 25 s (3×3×3 k-mesh, spin-polarised) on 4 vCPUs (AMD EPYC).", "BLYP relaxation (40 atoms, 3×3×3 k-mesh, 6 steps): 38 s on 16 vCPUs (AMD EPYC).", "BLYP single point with band energies, 2 runs (40 atoms, 3×3×3 k-mesh): 10 s (bands at 12 k-points) and 21 s (bands at 26 k-points) on 16 vCPUs.", "Together these used 22 vCPU-minutes."]}}